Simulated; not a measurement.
{"material": "amorphous Zr₃₅Ta₃₀Hf₁₈La₁₇ oxide", "family": "amorphous high-κ oxides", "design": {"base": "Zr", "second": "Ta", "second_percent": 30, "third": "Hf", "third_percent": 18, "fourth": "La", "fourth_percent": 17, "nitrogen": 0}, "nominal_atomic_percent": {"Hf": 5.87, "La": 5.55, "O": 67.37, "Ta": 9.79, "Zr": 11.42}, "method": "One cell of this glass, which learned potentials quenched from the melt and DFT then relaxed. One cell's values scatter about the glass's. Springs kept the hot anions from pairing. So fast a quench leaves more disorder than a real glass has, and the composition may really crystallise or unmix. VASP then calculated the cells in r²SCAN+rVV10 at one k-point, without spin. A cell counts as relaxed if no force is over 0.15 eV/Å. A learned potential proposes how the ions follow a strain or a field, and directions in which it slides are pinned. That can leave one cell's modulus a fifth too high. The moduli are Voigt's averages, an upper bound. Neighbours are counted within 1.32 times the cation's usual distance to its three nearest anions, and their means are over the cations. The mean bond length averages each kind of bond's median. The formation energy is from the elements' crystals and molecules, whose runs had their own cutoff and k-meshes, with no correction. The electrons' responses are plain r²SCAN's. The spectrum is of independent electrons on a finer mesh, with the empty bands raised by HSE06's shift. Tauc's line is fitted where α is 30,000 to 200,000 per cm, and no gap is given where it ends well below the cells' lowest transitions. The index is at 633 nm, from ε∞ in a finite field, with that spectrum's dispersion.", "check_against_measurements": {"summary": "Against measurements on dense films and bulk glasses of oxides and oxynitrides, this method's mean error, and its root-mean-square error in a change, were: density 1% low and 5% (45 cases); Young's modulus 18% low and 21% (29 cases); index 1% high and 3% (34 cases); dielectric constant κ 3% low and 37% (76 cases); Tauc gap 13% low and 23% (31 cases, and 1 with no value). Over amorphous materials of all sorts, they were 1% high and 2% for 50 bond lengths, and 1% high and 13% for 53 coordination numbers. No formation energy or thermal conductivity was compared.", "properties": {"density": {"bar": "met", "least_change_taken_as_resolved": "12%"}, "Young's modulus": {"bar": "missed, with an error in a change of 21% (23% among films), against a bar of 11% and 64% for predicting no change", "least_change_taken_as_resolved": "26%"}, "refractive index": {"bar": "missed, with an error in a change of 4.1% among films, against a bar of 3.5% and 19% for predicting no change", "least_change_taken_as_resolved": "7%"}, "dielectric constant κ": {"bar": "missed, with an error in a change of 37% (45% among films), against a bar of 15% and 90% for predicting no change", "least_change_taken_as_resolved": "57%"}, "Tauc gap": {"bar": "missed, with an error in a change of 23%, against a bar of 9% and 39% for predicting no change", "least_change_taken_as_resolved": "26%"}, "mean bond length": {"bar": "missed, with an error in a change of 2.7% among films, against a bar of 2% and 22% for predicting no change", "least_change_taken_as_resolved": "4%"}, "mean coordination number": {"bar": "missed, with an error in a change of 13% (15% among films), against a bar of 10% and 69% for predicting no change", "least_change_taken_as_resolved": "17%"}}}, "known_limit": "In the comparison with measurements, five of nine films with much La or Zr had a calculated κ of 1.6 to 1.8 times the measured one, though two of LaLuO₃ had a third too little. So a rise in κ that comes from adding either may not be real.", "atoms_in_the_cell": {"Hf": 6, "La": 6, "O": 68, "Ta": 10, "Zr": 11}, "density_g_per_cm3": 7.133, "youngs_modulus_gpa": 117.67, "mean_coordination": 6.485, "mean_bond_length_angstrom": 2.159, "formation_energy_ev_per_atom": -3.519, "static_dielectric_constant": 19.147, "refractive_index": 2.1, "tauc_gap_ev": 5.143, "bulk_modulus_gpa": 87.829, "shear_modulus_gpa": 46.084, "electronic_dielectric_constant": 4.266, "hse06_gap_between_levels_at_gamma_ev": 5.084, "failures": [], "structure_from_the_learned_potential": {"cubic_cell_side_angstrom": 11.1, "positions_angstrom": {"Hf": [[5.766, 10.325, 10.621], [9.774, 5.868, 10.034], [8.026, 9.892, 2.611], [9.039, 7.306, 7.196], [8.755, 3.5, 1.136], [0.776, 3.481, 10.971]], "La": [[3.245, 1.377, 9.323], [5.841, 1.892, 1.742], [2.441, 8.386, 0.115], [2.019, 8.642, 6.968], [3.589, 1.735, 5.099], [0.019, 4.368, 6.422]], "O": [[3.208, 6.202, 11.066], [9.62, 6.085, 5.15], [2.657, 9.722, 2.46], [10.677, 6.853, 2.875], [7.567, 3.193, 8.359], [10.952, 7.174, 0.078], [9.804, 3.607, 10.328], [7.49, 3.786, 5.682], [7.097, 5.765, 9.433], [8.869, 8.582, 5.311], [4.948, 3.581, 6.011], [1.581, 2.095, 6.516], [5.257, 1.047, 6.783], [10.257, 9.488, 3.155], [8.29, 9.194, 7.723], [4.576, 5.684, 8.8], [4.519, 0.367, 3.218], [6.957, 6.898, 6.896], [8.901, 5.541, 0.898], [0.578, 9.423, 1.263], [9.744, 5.545, 7.984], [4.335, 4.199, 3.132], [6.527, 10.66, 1.49], [4.485, 6.043, 5.085], [1.657, 0.928, 3.922], [1.424, 10.839, 7.918], [7.426, 2.768, 10.881], [2.07, 4.967, 7.481], [2.762, 3.798, 10.228], [6.412, 9.017, 3.443], [8.23, 0.059, 4.149], [4.605, 9.088, 0.891], [6.446, 9.767, 5.942], [6.092, 8.417, 9.677], [1.502, 6.612, 5.128], [10.923, 7.959, 6.79], [6.866, 6.345, 4.143], [2.274, 10.765, 10.764], [10.698, 3.442, 1.619], [4.818, 0.956, 10.949], [1.869, 3.901, 4.35], [8.929, 9.41, 0.654], [9.568, 0.204, 8.111], [10.406, 2.534, 7.846], [5.118, 2.881, 8.543], [7.764, 1.346, 6.313], [0.683, 5.203, 9.901], [0.359, 0.77, 1.857], [4.729, 8.204, 7.153], [11.032, 9.73, 9.909], [1.189, 9.299, 4.693], [7.836, 4.187, 2.981], [3.451, 10.471, 6.105], [5.252, 4.03, 0.53], [6.166, 2.36, 4.034], [2.269, 7.422, 8.969], [9.124, 7.631, 9.318], [2.034, 3.33, 1.569], [9.725, 0.752, 10.701], [4.52, 10.408, 8.89], [8.268, 1.819, 2.234], [8.412, 7.824, 2.415], [0.955, 1.727, 10.127], [4.167, 8.529, 4.188], [10.499, 0.084, 5.69], [2.705, 6.212, 2.538], [10.231, 2.898, 4.376], [7.383, 11.068, 9.708]], "Ta": [[4.669, 9.684, 2.735], [0.241, 0.918, 7.134], [2.562, 5.546, 9.149], [6.413, 2.659, 6.914], [5.926, 7.003, 8.523], [2.803, 5.61, 4.261], [10.184, 8.13, 1.456], [4.981, 10.243, 7.057], [0.44, 0.028, 11.065], [1.052, 10.368, 3.121]], "Zr": [[9.024, 9.771, 9.571], [8.961, 1.929, 9.248], [0.69, 2.601, 3.134], [10.727, 7.94, 4.704], [3.5, 4.695, 1.214], [8.568, 10.498, 6.188], [6.136, 3.996, 9.81], [5.928, 4.471, 4.417], [5.833, 7.837, 5.128], [8.693, 6.01, 3.289], [8.222, 2.166, 4.265]]}}, "structure_relaxed_by_dft": {"cubic_cell_side_angstrom": 11.056, "positions_angstrom": {"Hf": [[5.743, 10.316, 10.58], [9.695, 5.814, 9.972], [8.002, 9.869, 2.6], [9.014, 7.249, 7.136], [8.717, 3.437, 1.126], [0.771, 3.464, 10.902]], "La": [[3.23, 1.379, 9.24], [5.791, 1.912, 1.756], [2.423, 8.401, 0.065], [2.051, 8.53, 6.869], [3.583, 1.72, 5.091], [0.038, 4.332, 6.383]], "O": [[3.161, 6.198, 11.032], [9.59, 6.054, 5.115], [2.664, 9.693, 2.423], [10.641, 6.826, 2.827], [7.525, 3.244, 8.337], [10.88, 7.125, 0.048], [9.749, 3.6, 10.271], [7.457, 3.777, 5.672], [7.138, 5.753, 9.426], [8.806, 8.53, 5.26], [4.907, 3.585, 6.005], [1.636, 2.053, 6.574], [5.206, 1.049, 6.844], [10.201, 9.466, 3.136], [8.243, 9.134, 7.667], [4.601, 5.686, 8.825], [4.486, 0.372, 3.215], [6.94, 6.841, 6.856], [8.834, 5.484, 0.917], [0.568, 9.393, 1.257], [9.721, 5.502, 7.932], [4.28, 4.159, 3.169], [6.467, 10.626, 1.499], [4.492, 6.031, 5.084], [1.657, 0.922, 3.909], [1.424, 10.711, 7.896], [7.368, 2.744, 10.842], [2.118, 4.995, 7.412], [2.765, 3.787, 10.19], [6.406, 8.994, 3.437], [8.193, 0.058, 4.158], [4.592, 9.048, 0.852], [6.426, 9.756, 5.933], [6.178, 8.428, 9.643], [1.482, 6.576, 5.109], [10.871, 7.952, 6.742], [6.848, 6.322, 4.096], [2.258, 10.78, 10.741], [10.662, 3.41, 1.587], [4.806, 0.994, 10.896], [1.851, 3.862, 4.364], [8.867, 9.396, 0.632], [9.557, 0.168, 8.086], [10.341, 2.508, 7.781], [5.084, 2.912, 8.533], [7.732, 1.341, 6.352], [0.678, 5.174, 9.818], [0.346, 0.767, 1.849], [4.738, 8.158, 7.163], [10.955, 9.683, 9.901], [1.201, 9.228, 4.651], [7.767, 4.134, 2.96], [3.449, 10.412, 6.07], [5.255, 4.085, 0.586], [6.123, 2.328, 4.067], [2.27, 7.414, 8.922], [9.084, 7.586, 9.253], [2.033, 3.29, 1.551], [9.68, 0.824, 10.684], [4.465, 10.33, 8.9], [8.223, 1.777, 2.24], [8.373, 7.797, 2.381], [0.932, 1.73, 10.01], [4.169, 8.484, 4.164], [10.489, 0.081, 5.656], [2.688, 6.184, 2.554], [10.185, 2.89, 4.358], [7.358, 0.009, 9.633]], "Ta": [[4.666, 9.652, 2.702], [0.254, 0.87, 7.137], [2.557, 5.534, 9.116], [6.363, 2.664, 6.919], [5.954, 6.995, 8.508], [2.81, 5.566, 4.272], [10.133, 8.104, 1.42], [4.959, 10.187, 7.059], [0.411, 0.06, 11.02], [1.055, 10.324, 3.106]], "Zr": [[8.961, 9.703, 9.519], [8.886, 1.913, 9.177], [0.695, 2.589, 3.11], [10.67, 7.902, 4.661], [3.47, 4.693, 1.229], [8.538, 10.459, 6.163], [6.102, 4.021, 9.807], [5.909, 4.467, 4.417], [5.849, 7.815, 5.104], [8.653, 5.965, 3.225], [8.183, 2.156, 4.273]]}}, "run_times": ["melt and quench on the learned potential PET-MAD-S 1.6 (with VASP's single points, to correct its pressure), 6 runs (98 to 104 atoms): 6,582 to 8,736 s each on 4 vCPUs (AMD EPYC).", "r²SCAN+rVV10 relaxation in VASP, 6 runs (98 to 104 atoms): 313 to 2,813 s each on 16 vCPUs (AMD EPYC, Intel Xeon).", "r²SCAN response to a field in VASP, 4 runs (98 to 104 atoms): 1,925 to 4,093 s each on 16 vCPUs (AMD EPYC, Intel Xeon).", "r²SCAN+rVV10 force constants in VASP, 4 runs (98 to 104 atoms): 412 to 1,122 s each on 16 vCPUs (AMD EPYC, Intel Xeon).", "r²SCAN+rVV10 elastic constants in VASP, 6 runs (98 to 104 atoms): 864 to 2,080 s each on 16 vCPUs (AMD EPYC, Intel Xeon).", "HSE06 levels in VASP, 4 runs (98 to 104 atoms): 311 to 668 s each on 16 vCPUs (AMD EPYC, Intel Xeon).", "r²SCAN optical spectrum in VASP, 4 runs (98 to 104 atoms): 674 to 1,348 s each on 16 vCPUs (AMD EPYC, Intel Xeon)."]}